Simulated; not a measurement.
{"formula": "C12H33F12N6NaO12Si2", "space_group": "P-1", "property": "orbital make-up of the electronic states", "method": {"name": "r²SCAN+rVV10, with Löwdin's projections of the states", "program": "our DFT code", "known_error": "In our tests on 61 crystals, our DFT code and VASP agreed within 0.05 eV on a centre and 1 point on a share nine times in ten, but another choice of orbitals often changes a share by 10 to 60% of itself, and typically moves a centre by 0.1 eV, or by 0.3 for an early metal's d and 0.7 for a metal's p."}, "notes": ["Our DFT code projects the states on free atoms' orbitals, made orthogonal by Löwdin's method, and our own script averages over energy, so counts and shares are approximate.", "A shell's centre is the mean energy of the middle 80% of its filled states, over all its element's atoms, and its marks are the means around their 10% and 90% points. Its count includes its share of the bonds, so a formally empty shell has one too.", "What a shell has below the lowest energy that is counted, as in the 2s bands of N, O and F, is left out, so its count can be short.", "Energies are from the valence-band top, and states are counted down to −12 eV. A shell may have gaps between its marks, so its centre is a mean and needn't be a level. Weight in a distant band can pull a mark far out, and the centre too.", "The shares of the highest filled and the lowest empty state are means over any states that are degenerate with them. Those within 0.3 eV can differ, since a flatter band nearby can outweigh that state.", "The rest of the states lies in shells that aren't named, such as most elements' outer s, or in no orbital, as between the atoms. Most metals' empty p shells aren't projected on, so their neighbours' counts and shares take in part of that weight.", "The remaining notes are on the crystal's structure and ground state.", "The gap in r²SCAN+rVV10 is typically 20 to 30% too narrow, by our tests."], "values": {"filled_shells": {"Si 3p": {"electrons_per_atom": 0.6, "centre_eV": -5.9, "lower_mark_eV": -6.2, "upper_mark_eV": -4.9}, "C 2p": {"electrons_per_atom": 2.3, "centre_eV": -5.45, "lower_mark_eV": -8.4, "upper_mark_eV": -2.6}, "O 2p": {"electrons_per_atom": 4.7, "centre_eV": -3.15, "lower_mark_eV": -7.5, "upper_mark_eV": -0.5}, "N 2p": {"electrons_per_atom": 3.8, "centre_eV": -7.24, "lower_mark_eV": -8.6, "upper_mark_eV": -4.3}, "H 1s": {"electrons_per_atom": 0.5, "centre_eV": -6.31, "lower_mark_eV": -8.9, "upper_mark_eV": -3.3}, "F 2p": {"electrons_per_atom": 5.7, "centre_eV": -3.76, "lower_mark_eV": -6.3, "upper_mark_eV": -2.2}}, "shares_within_0.3_eV_of_the_valence_band_top_percent": {"O 2p": 87, "C 2p": 8, "N 2p": 1, "H 1s": 1, "the rest": 3}, "shares_within_0.3_eV_of_the_conduction_band_bottom_percent": {"C 2p": 50, "O 2p": 32, "H 1s": 11, "the rest": 6}, "shares_of_the_highest_filled_state_percent": {"O 2p": 85, "C 2p": 10, "N 2p": 1, "H 1s": 1, "the rest": 3}, "shares_of_the_lowest_empty_state_percent": {"C 2p": 49, "O 2p": 31, "H 1s": 13, "the rest": 7}}, "structure": {"cell": {"a": 5.467, "b": 10.868, "c": 11.7, "alpha": 107.8, "beta": 102.54, "gamma": 92.97}, "sites": [["Na", "1a", 0, 0, 0], ["Si", "2i", 0.3724, 0.9743, 0.7525], ["C", "2i", 0.0585, 0.7677, 0.2903], ["C", "2i", 0.044, 0.6761, 0.9622], ["C", "2i", 0.1464, 0.3999, 0.404], ["C", "2i", 0.1649, 0.2838, 0.6733], ["C", "2i", 0.2997, 0.5082, 0.3831], ["C", "2i", 0.32, 0.6595, 0.9729], ["O", "2i", 0.0388, 0.23, 0.0666], ["O", "2i", 0.0954, 0.4077, 0.0163], ["O", "2i", 0.2146, 0.2289, 0.575], ["O", "2i", 0.306, 0.6208, 0.4538], ["O", "2i", 0.2918, 0.39, 0.7572], ["O", "2i", 0.4047, 0.4731, 0.2935], ["N", "2i", 0.2213, 0.2708, 0.3472], ["N", "2i", 0.2393, 0.8541, 0.403], ["N", "2i", 0.4527, 0.7676, 0.9498], ["H", "1c", 0, 0.5, 0], ["H", "2i", 0.0081, 0.1769, 0.7713], ["H", "2i", 0.0549, 0.6022, 0.6345], ["H", "2i", 0.1518, 0.6881, 0.2436], ["H", "2i", 0.1276, 0.1995, 0.3681], ["H", "2i", 0.1444, 0.8942, 0.4698], ["H", "2i", 0.1745, 0.4154, 0.5023], ["H", "2i", 0.1859, 0.2474, 0.2529], ["H", "2i", 0.3332, 0.9278, 0.3848], ["H", "2i", 0.3368, 0.5673, 0.9059], ["H", "2i", 0.365, 0.7993, 0.4372], ["H", "2i", 0.3601, 0.2445, 0.0502], ["H", "2i", 0.4111, 0.272, 0.3812], ["H", "2i", 0.3707, 0.7773, 0.8652], ["H", "2i", 0.4094, 0.6579, 0.0652], ["H", "2i", 0.4316, 0.4352, 0.7266], ["H", "2i", 0.4528, 0.8543, 0.0167], ["F", "2i", 0.1142, 0.9684, 0.6416], ["F", "2i", 0.2, 0.0085, 0.8598], ["F", "2i", 0.3028, 0.8113, 0.7265], ["F", "2i", 0.3709, 0.025, 0.1331], ["F", "2i", 0.4557, 0.1339, 0.7824], ["F", "2i", 0.4534, 0.0615, 0.354]], "relaxed_in": "r²SCAN+rVV10", "starting_structure": "a measured one from the Crystallography Open Database"}, "ground_state": {"method": "r²SCAN+rVV10", "program": "our DFT code", "energy_above_hull_meV_per_atom": 88, "magnetic_order": "none"}, "run_times": {"this_property": ["Our DFT code, r²SCAN+rVV10 single point with density of states (78 atoms, 45 k-points, 330-point k-mesh for the density of states): 3.8 min on 16 vCPUs (AMD EPYC)."]}}